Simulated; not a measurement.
{"formula": "MgHf6Zr", "space_group": "Amm2", "property": "plasma frequency and Fermi velocity", "method": {"name": "r²SCAN", "program": "The DFT code and BoltzTraP2 26.3.1", "known_error": "In our tests on 28 metals, its plasma frequencies missed the measured ones by 13% in the median and were mostly too high, most of all in the magnets Fe and FeSn, at 1.7 and 2.6 times the measured."}, "notes": ["BoltzTraP2 interpolated the bands from 204 irreducible k-points. The sums over the Fermi surface are at 300 K, without spin–orbit coupling. The plasma frequency is Drude's, unscreened. All electrons are taken to have one mean free path λ, which isn't calculated. Correlations that make electrons heavier are left out."], "structure": {"cell": {"a": 5.053, "b": 6.386, "c": 11.068}, "sites": [["Mg", "2a", 0, 0, 0], ["Hf", "2a", 0, 0, 0.4968], ["Hf", "2b", 0.5, 0, 0.3325], ["Hf", "4d", 0, 0.2444, 0.2503], ["Hf", "4e", 0.5, 0.2506, 0.5827], ["Zr", "2b", 0.5, 0, 0.8327]], "relaxed_in": "r²SCAN", "starting_structure": "a calculated one from the Alexandria database"}, "values": {"plasma_frequency_eV": 2.3, "rms_fermi_velocity_1e5_m_per_s": 2.72, "resistivity_times_mean_free_path_1e-16_ohm_m2": 26.6, "lowest_plasma_frequency_eV": 1.99, "highest_plasma_frequency_eV": 2.47, "resistivity_times_mean_free_path_along_best_axis_1e-16_ohm_m2": 24.3, "resistivity_times_mean_free_path_along_worst_axis_1e-16_ohm_m2": 32.6}, "ground_state": {"method": "r²SCAN", "program": "dft", "energy_above_hull_meV_per_atom": 56, "magnetic_order": "none"}, "notes_on_the_results": {"notes": ["The plasma frequency is 2.47 eV along c, 2.41 along b and 1.99 along a, with a root mean square of 2.30. On their own k-mesh, these sums have 0.61 states per eV and atom at the Fermi level.", "The resistivity times λ is 24.3 × 10⁻¹⁶ Ω m² along b, 24.4 along c and 32.6 along a, with a harmonic mean of 26.6."]}, "run_times": {"this_property": ["r²SCAN single point with band energies (8 atoms, 252 k-points, bands at 80 k-points): 50 s on 4 vCPUs (Intel Xeon).", "r²SCAN single point with band energies, 2 runs (8 atoms, 252 k-points): 15 s (bands at 204 k-points) and 88 s (bands at 320 k-points) on 16 vCPUs (Intel Xeon).", "BoltzTraP2, band interpolation and Boltzmann transport, 2 runs (8 atoms, 8 bands): 4 s (80 irreducible k-points) and 4 s (204 irreducible k-points) on 4 vCPUs (AMD EPYC).", "Together these used 31 vCPU-minutes."]}}